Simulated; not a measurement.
{"formula": "KAcTeSe", "space_group": "R3m", "property": "electric field gradients and quadrupole couplings", "method": {"name": "r²SCAN+rVV10", "program": "dft", "known_error": "In our tests on 74 crystals, 83 quadrupole couplings of various elements lay typically 10% from the measured ones, and within 25% four times in five, though small ones can be far off."}, "notes": ["The gradients are for atoms at rest. Vzz is the tensor's principal value of largest size. A coupling is the size of eQVzz/h, for the isotope's tabulated quadrupole moment Q (Stone, IAEA, INDC(NDS)-0833, 2021).", "Spin–orbit coupling is left out, which can move the gradients at and beside Te. In our tests it moved some heavy elements' by next to nothing, and Bi's in Bi₂Se₃ by over half.", "We haven't compared a gradient at Ac with measurement, so the known error doesn't cover it.", "The remaining notes are on the crystal's structure and ground state.", "The gap in r²SCAN+rVV10 is typically 20 to 30% too narrow, by our tests.", "With spin–orbit coupling a gap in r²SCAN+rVV10 is usually too narrow, so it needn't be nearer the real one than the gap without."], "values": {"sites": {"K": {"Vzz_1e21_V_per_m2": -0.43, "asymmetry": 0.0, "Vzz_axis": "along c", "isotope": "39K", "quadrupole_coupling_size_MHz": 0.624, "highest_NQR_line_MHz": 0.312}, "Ac": {"Vzz_1e21_V_per_m2": 8.02, "asymmetry": 0.0}, "Te": {"Vzz_1e21_V_per_m2": 2.18, "asymmetry": 0.0}, "Se": {"Vzz_1e21_V_per_m2": -0.73, "asymmetry": 0.0}}}, "structure": {"cell": {"a": 4.679, "c": 23.554}, "sites": [["K", "3a", 0, 0, 0], ["Ac", "3a", 0, 0, 0.4904], ["Te", "3a", 0, 0, 0.2393], ["Se", "3a", 0, 0, 0.7561]], "relaxed_in": "r²SCAN+rVV10", "starting_structure": "a calculated one from the Alexandria database"}, "ground_state": {"method": "r²SCAN+rVV10", "program": "dft", "energy_above_hull_meV_per_atom": 10, "magnetic_order": "none"}, "run_times": {"this_property": ["r²SCAN+rVV10 single point with electric field gradients (4 atoms, 256 k-points): 31 s on 4 vCPUs (Intel Xeon)."]}}